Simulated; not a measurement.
{"formula": "Bi3SbO7", "space_group": "P-1", "property": "point defect", "of": {"defect": "Pb on Bi's site", "site": ["Bi", "2i", 0.2611, 0.543, 0.3678]}, "method": {"name": "HSE06 supercell at one k-point, with the atoms held where r²SCAN left them after a search in PBEsol, and corrected for its size", "program": "VASP 6.6.1, with our DFT code for the band gap and the permittivities, and pydefect 0.10.1 for the correction"}, "notes": ["Spin–orbit coupling is left out, and could move a level in the 6p shell of Pb by half an eV or more, though hardly one in its 6s shell.", "Only the nearest neighbours are listed, so longer bonds may be left out.", "In such a compound of Bi, HSE06's gap may be too wide as well as too narrow, and the levels' depths err with it.", "The remaining notes are on the crystal's structure and ground state.", "With spin–orbit coupling a gap in r²SCAN is usually too narrow, so it needn't be nearer the real one than the gap without."], "caution": "Some of these results are doubtful; see the notes after them.", "structure": {"cell": {"a": 6.643, "b": 7.032, "c": 7.62, "alpha": 73.5, "beta": 89.24, "gamma": 75.84}, "sites": [["Bi", "2i", 0.2611, 0.543, 0.3678], ["Bi", "2i", 0.2647, 0.4962, 0.8777], ["Bi", "2i", 0.4883, 0.009, 0.2557], ["Sb", "1a", 0, 0, 0], ["Sb", "1b", 0, 0, 0.5], ["O", "2i", 0.0942, 0.9279, 0.2687], ["O", "2i", 0.1118, 0.7026, 0.6189], ["O", "2i", 0.1141, 0.7017, 0.0355], ["O", "2i", 0.2738, 0.0576, 0.524], ["O", "2i", 0.2741, 0.0499, 0.9424], ["O", "2i", 0.4703, 0.3775, 0.1839], ["O", "2i", 0.4722, 0.3381, 0.6371]], "relaxed_in": "r²SCAN", "starting_structure": "a measured one from the Crystallography Open Database"}, "values": {"host_band_gap_eV": 3.53, "stable_charges": null, "transition_levels": [{"charges": "+1/-1", "above_valence_band_eV": null, "below_conduction_band_eV": null}]}, "ground_state": {"method": "r²SCAN", "program": "our DFT code", "energy_above_hull_meV_per_atom": 0, "magnetic_order": "none"}, "notes_on_the_results": {"notes": ["Charges from +1 to −1 were calculated, in a supercell of 66 atoms whose images lie 10.0 Å apart. There, at one mean-value k-point, away from Γ, VASP relaxed eleven defect structures with PBEsol, and then, with r²SCAN, the best at each charge that the defect held. A relaxation stops, often at its first step in the second functional, once it is predicted to gain under 4 meV more in the first or 8 meV in the second, and that gain is counted. One that runs out of steps may have up to 50 meV left. The size correction (after Kumagai and Oba) uses a static permittivity of 18 to 54 by axis. Of three sites it is on the one that is lowest at a charge of −1, by 0.28 and 0.57 eV in PBEsol. Its other charges were started only there, and on another site its levels may differ.", "VASP then ran HSE06 on two of the defect's structures and on the perfect cell, with the atoms held. Those are the states that were stable in r²SCAN or might become so, and the hybrid hasn't tested any other charge. The valence-band top is the perfect cell's highest level, moved by r²SCAN's step from its k-point to the true top, and the gap of 3.5 eV is HSE06's by our DFT code. These values leave out spin–orbit coupling, which narrows the ground state's gap by 0.25 eV.", "As the Fermi level rises through the gap, the defect's charge seems to go from +1 to −1. (+1/−1) isn't settled: at a charge of 0, the search for a trapped hole found only one that has at most a quarter of its orbital on any one atom, and whose depth this method can't give. Such a carrier can still be a small polaron that one atom shares with its neighbours. By r²SCAN or r²SCAN+rVV10, with the self-interaction taken out, most that we examined had over two thirds of their orbital on seven atoms. Whatever that state's energy, the charges +1 and −1 cross 0.25 eV above the valence-band top and 3.28 eV below the conduction-band bottom, so the acceptor level is at least that deep. The charge of +1 may not be stable at all, since the state at a charge of 0 may lie lower.", "Counting from the valence-band top, the study from r²SCAN's energies, in the same gap, has (+1/−1) unsettled at 0.18 eV.", "At a charge of −1, it has 6 O at 2.33 to 2.67 Å, where Bi had 6 O at 2.13 to 2.56 Å. At a charge of +1, it has 6 O at 2.34 to 2.69 Å, where Bi had 6 O at 2.13 to 2.56 Å, and lies 0.5 Å off the site, and two O have formed a bond of 1.55 Å.", "At a charge of +1, HSE06 leaves a force of 0.9 eV/Å, net of any in the perfect cell, on an atom, so that state might gain up to some tenths of an eV by relaxing.", "The remaining notes are on the crystal's structure and ground state.", "Without spin–orbit coupling, a wide gap in r²SCAN of an oxide of Bi is typically within about 10% of the measured edge of absorption."], "on_the_method": {"known_error": "Only two deep acceptors' levels were checked, which were 0.06 and 0.13 eV deeper than measured."}}, "run_times": {"this_property": ["Our DFT code, r²SCAN single point (22 atoms, 36 k-points): 13 s on 4 vCPUs (Intel Xeon 6975P-C).", "Our DFT code, HSE06 single point with band energies (22 atoms, 36 k-points, bands at 3 k-points): 4.4 min on 16 vCPUs (AMD EPYC).", "Our DFT code, r²SCAN single point with band energies (22 atoms, 60 k-points, bands at 4 k-points): 10 s on 16 vCPUs (AMD EPYC).", "Our DFT code, r²SCAN DFPT Γ-point phonons, permittivity and Born charges with their ground state (22 atoms, 48 k-points, further k-points of its own for the field's response): 2.1 min on 16 vCPUs (AMD EPYC).", "pydefect, finite-size charge corrections, 19 runs: 2 to 4 s each on 4 vCPUs (AMD EPYC), summing to 48 s.", "Its runs, timed or not, include those on the perfect crystal, and the semilocal search for the defect's structures."]}}